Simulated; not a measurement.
{"formula": "LiAcNp2N4", "space_group": "Cmcm", "property": "plasma frequency and Fermi velocity", "method": {"name": "r²SCAN", "program": "The DFT code and BoltzTraP2 26.3.1", "known_error": "In our tests on 28 metals, its plasma frequencies missed the measured ones by 13% in the median and were mostly too high, most of all in the magnets Fe and FeSn, at 1.7 and 2.6 times the measured."}, "notes": ["BoltzTraP2 interpolated the bands from 533 irreducible k-points. The sums over the Fermi surface are at 300 K, without spin–orbit coupling. The plasma frequency is Drude's, unscreened. All electrons are taken to have one mean free path λ, which isn't calculated. Correlations that make electrons heavier are left out.", "In reality an actinide's 5f bands are much changed by spin–orbit coupling and by correlation, which are left out, so these figures are only a rough guide wherever those bands reach the Fermi level.", "These are the figures of the magnetic order that is given, and can change much with that order.", "The remaining notes are on the crystal's structure and ground state.", "A partly filled 5f shell has several states in r²SCAN, and a calculation can end in one that is up to 0.1 eV per atom above the lowest, with another gap and another ranking of the magnetic orders. In our tests, r²SCAN's volumes for metals with moments on uranium, plutonium or americium ran from 6% too small to 15% too large.", "The ground state's moments on neptunium are the spins alone, without the orbital moments that spin–orbit coupling brings. The real moments on neptunium, and their order, may be quite different, and in many such metals they vanish.", "DFT can miss strong correlation in the 5f bands of neptunium, so the real states at the Fermi level may be quite different.", "r²SCAN can give a metal moments that are too large, or that the real one lacks, and can choose the wrong order."], "caution": "Some of these results are doubtful; see the notes after them.", "values": {"plasma_frequency_eV": 0.76, "rms_fermi_velocity_1e5_m_per_s": 1.75, "resistivity_times_mean_free_path_1e-16_ohm_m2": 171, "lowest_plasma_frequency_eV": 0.31, "highest_plasma_frequency_eV": 1.14, "resistivity_times_mean_free_path_along_best_axis_1e-16_ohm_m2": 79.4, "resistivity_times_mean_free_path_along_worst_axis_1e-16_ohm_m2": null}, "structure": {"cell": {"a": 3.578, "b": 11.611, "c": 11.487}, "sites": [["Li", "4c", 0, 0.1673, 0.25], ["Ac", "4c", 0, 0.8957, 0.25], ["Np", "8f", 0, 0.3683, 0.5583], ["N", "4a", 0, 0, 0], ["N", "4c", 0, 0.5674, 0.25], ["N", "8f", 0, 0.2635, 0.1079]], "relaxed_in": "r²SCAN", "starting_structure": "a calculated one from the Alexandria database"}, "ground_state": {"method": "r²SCAN", "program": "dft", "energy_above_hull_meV_per_atom": 0, "magnetic_order": "antiferromagnetic"}, "notes_on_the_results": {"notes": ["The plasma frequency is 1.14 eV along a, 0.56 along c and 0.31 along b, with a root mean square of 0.76. On their own k-mesh, these sums have 0.11 states per eV and atom at the Fermi level.", "The resistivity times λ is 79.4 × 10⁻¹⁶ Ω m² along a, 245 along c and 1200 along b, with a harmonic mean of 171. A product of over 999 isn't given as a value, since it is only rough, and the k-mesh's noise can make it far too low.", "In this method it has few carriers, whose number rests on a slight overlap of the bands, so these figures are only rough.", "The remaining notes are on the crystal's structure and ground state.", "The ground state's bands, in r²SCAN, touch or overlap only slightly, and that functional can close a real gap.", "Spin–orbit coupling takes the ground state's density of states at the Fermi level from 0.10 to 0.13 per eV per atom."]}, "run_times": {"this_property": ["r²SCAN single point with band energies, 8 runs (32 atoms, 180 k-points, spin-polarised): from 88 s (bands at 40 k-points) to 17 min (bands at 266 k-points) on 16 vCPUs, summing to 61 min.", "BoltzTraP2, band interpolation and Boltzmann transport, 4 runs (32 atoms, 20 bands): from 4 s (40 irreducible k-points) to 5 s (222 irreducible k-points) on 4 vCPUs (AMD EPYC), summing to 18 s.", "Together these used 16 vCPU-hours."]}}